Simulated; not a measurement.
{"formula": "TiNi4Pd", "space_group": "F-43m", "property": "relaxed structure and formation energy", "method": {"name": "r²SCAN", "program": "dft", "known_error": "On magnetic metals in our tests, it missed measured formation enthalpies by 0.08 eV per atom and volumes by 2% on average. Its competing phases and elements may have used any of our builds. Put on one zero, their energies agreed within 0.13 meV per atom in nine of ten, but about one magnetic run in fifty ended in another state."}, "notes": ["A learned potential took the relaxation's first steps, and DFT finished it. No distortion of lower symmetry was looked for, except any that an order of spins or orbitals brings, so the crystal may be unstable against one.", "The hull is built from a list of measured and predicted phases of these elements, in the same method. Most of those were relaxed by a learned potential and then loosely by DFT, which in a few left the potential's cell as it was.", "In our tests the cohesive energies of 22 transition metals missed by 0.4 eV per atom on average, and a compound carries its elements' errors in proportion.", "The states at the Fermi level are averaged over about 0.1 eV.", "The formation energy is relative to ω-Ti (lower in r²SCAN than its usual form), ferromagnetic fcc Ni and fcc Pd (ferromagnetic in r²SCAN, unlike the real metal; the moments lower that metal by about 10 meV per Pd atom).", "Our list of phases has no other structure of this formula, so none was compared."], "caution": "Some of these results are doubtful; see the notes after them.", "values": {"formation_energy_eV_per_atom": -0.309, "energy_above_hull_meV_per_atom": 44, "cohesive_energy_eV_per_atom": 4.88, "band_gap_eV": 0.0, "states_at_fermi_level_per_eV_per_atom": 0.81, "unenhanced_sommerfeld_coefficient_mJ_per_K2_per_mol_of_atoms": 1.92, "density_g_per_cm3": 8.98, "volume_Å3_per_atom": 11.99, "magnetic_order": "ferrimagnetic", "kind_of_order_is_decided_in_this_method": false, "net_moment_μB_per_formula_unit": 1.17, "dimensions_of_bonding": 3, "is_polar": false, "nearest_neighbours_Å": {"Ni–Ni": 2.33, "Ni–Pd": 2.74, "Ti–Ni": 2.74}, "neighbours": {"Ti": "12 Ni at 2.74 Å and 4 Pd at 2.86 Å", "Ni": "6 Ni (3 at 2.33 and 3 at 2.34 Å), 3 Pd at 2.74 Å and 3 Ti at 2.74 Å [icosahedron]", "Pd": "12 Ni at 2.74 Å and 4 Ti at 2.86 Å"}, "lowest_mixture_of_other_formulas": [{"formula": "TiNi3", "space_group": "P6_3/mmc", "share_of_atoms": 0.444, "formation_energy_eV_per_atom": -0.465, "structure_is_from": "the Materials Project"}, {"formula": "Ni", "share_of_atoms": 0.333}, {"formula": "TiPd3", "space_group": "P6_3/mmc", "share_of_atoms": 0.222, "formation_energy_eV_per_atom": -0.658, "structure_is_from": "the Materials Project"}], "energy_above_that_mixture_meV_per_atom": 44}, "structure": {"cell": {"a": 6.602}, "sites": [["Ti", "4a", 0, 0, 0], ["Ni", "16e", 0.6247, 0.6247, 0.6247], ["Pd", "4c", 0.25, 0.25, 0.25]], "relaxed_in": "r²SCAN", "before_relaxation": {"source": "a calculated one from the Alexandria database", "space_group": "F-43m", "cell": {"a": 6.67}, "sites": [["Ti", "4a", 0, 0, 0], ["Ni", "16e", 0.6249, 0.6249, 0.6249], ["Pd", "4c", 0.25, 0.25, 0.25]]}}, "notes_on_the_results": {"notes": ["The magnetic order is undecided, since the lowest states are too close to rank with confidence. DFT often gives a metal weak moments that the real one lacks, so this one's may not be real."]}, "run_times": {"relaxation_and_ground_state": ["The learned potential PET-OMat, first guess at the structure, which DFT may not use (6 atoms): 8 s on 4 vCPUs (Intel Xeon).", "r²SCAN single point, 14 runs: from 5 s (6 atoms, 432 k-points, light settings) to 31 s (12 atoms, 256 k-points, spin-polarised, light settings) on 4 vCPUs (AMD EPYC), summing to 3.5 min.", "r²SCAN single point (12 atoms, 216 k-points, spin-polarised, light settings): 14 s on 16 vCPUs (AMD EPYC).", "r²SCAN relaxation, 2 runs (6 atoms): 13 s (8×8×8 k-mesh, spin-polarised, 4 steps) and 13 s (11×11×11 k-mesh, 5 steps) on 4 vCPUs (AMD EPYC).", "r²SCAN single point (12 atoms, 216 k-points, spin-polarised, light settings): 4.2 min on 4 vCPUs (AMD EPYC).", "r²SCAN single point with band energies (6 atoms, 11×11×11 k-mesh, bands at 108 k-points, spin-polarised): 25 s on 4 vCPUs (AMD EPYC).", "Together these used 39 vCPU-minutes."]}}